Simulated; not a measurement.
{"formula": "K3Ca2WO6", "space_group": "C2/m", "property": "effective masses", "method": {"name": "r²SCAN+U without spin–orbit coupling or phonons, as the bare bands' conductivity masses, averaged over each edge's carriers at 300 K", "program": "The DFT code and BoltzTraP2 26.3.1"}, "notes": ["A carrier's mass is the harmonic mean over directions.", "The distance to the next band is the least at one k-point, among the states within 0.1 eV of the edge.", "Spin–orbit coupling on its heavy atoms can change the masses markedly.", "The moments are held in their order, which a real crystal may have lost at 300 K. Another order, even of nearly the same energy, can halve or double a heavy mass.", "Values are capped at 50 mₑ. A heavier mass is only rough, and the interpolation's noise can make it far too light.", "These masses can depend strongly on the U, and with the same U two codes differed by a quarter in one of our tests. Real carriers in such a crystal may hop as small polarons, which are left out.", "The remaining notes are on the crystal's structure and ground state.", "The gap in r²SCAN+U may be too narrow, but a U on Mo or W can also open a gap in a crystal that is really a metal.", "The magnetic orders were compared without spin–orbit coupling, which is strong on W, and can change which is lowest.", "r²SCAN+U can choose the wrong magnetic order, or give one to a crystal that really has none.", "A U can give moments to a compound with one d electron that really has none, as it does the metal SrVO₃, and VO₂, whose ions really pair."], "caution": "Some of these results are doubtful; see the notes after them.", "structure": {"cell": {"a": 5.798, "b": 10.139, "c": 6.373, "beta": 107.84}, "sites": [["K", "2a", 0, 0, 0], ["K", "4g", 0, 0.3296, 0], ["Ca", "4h", 0, 0.1699, 0.5], ["W", "2d", 0, 0.5, 0.5], ["O", "4i", 0.2809, 0, 0.6781], ["O", "8j", 0.2109, 0.3525, 0.6865]], "relaxed_in": "r²SCAN+U (U = 3 eV on W)", "starting_structure": "a calculated one from the Alexandria database"}, "values": {"electron_mass_mₑ": 2.6, "electron_masses_by_direction_mₑ": {"at 3° from a": 1.6, "along b": 3.8, "at 3° from the normal to the ab plane": 3.9}, "electron_density_of_states_mass_mₑ": 3.5, "effective_density_of_conduction_states_at_300_K_per_cm3": 1.7e+20, "distance_to_the_next_conduction_band_of_its_spin_eV": 0.14, "hole_mass_mₑ": "over 50", "hole_masses_by_direction_mₑ": {"along b": 36, "at 5° from a": 38, "at 5° from the normal to the ab plane": "over 50"}, "hole_density_of_states_mass_mₑ": 24, "effective_density_of_valence_states_at_300_K_per_cm3": 2.9e+21, "distance_to_the_next_valence_band_of_its_spin_eV": 2.22}, "ground_state": {"method": "r²SCAN+U", "program": "dft", "energy_above_hull_meV_per_atom": 51, "magnetic_order": "antiferromagnetic"}, "notes_on_the_results": {"notes": ["Holes: 35.6 mₑ along b, 38.2 at 5° from a and 300 at 5° from the normal to the ab plane, with a harmonic mean of 52. Their density-of-states mass, with all bands and valleys, is 23.8 mₑ. At the edge's own wavevector, the next band of its spin lies 2.33 eV lower. Among the states within 0.1 eV of the edge, that vertical distance falls to about 2.22 eV.", "The magnetic cell is twice as large as the crystal's primitive cell. That folds the bands, so the next band can be the same one, brought from another wavevector.", "The remaining notes are on the crystal's structure and ground state.", "The lowest calculated mixture of competing phases rests on the fitted energy of W, with which that metal's compounds are usually off by 0.1 eV for each of its atoms, and seldom by over 0.3. Alloys and other metal-rich compounds of W are left out in r²SCAN+U, and one of them might lower the mixture."], "on_the_method": {"known_error": "We have no test on magnets or on bands as narrow as its holes', whose masses depend strongly on the functional and the U, and whose real carriers often hop as small polarons."}}, "run_times": {"this_property": ["r²SCAN+U single point with band energies, 6 runs (24 atoms, 120 k-points, spin-polarised): from 28 s (bands at 1 k-point) to 2.7 min (bands at 320 k-points) on 16 vCPUs (Intel Xeon), summing to 9.1 min.", "BoltzTraP2, band interpolation and Boltzmann transport (24 atoms, 8 bands, 335 irreducible k-points): 6 s on 4 vCPUs (AMD EPYC).", "Together these used 2.4 vCPU-hours."]}}